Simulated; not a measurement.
{"material": "amorphous Sc₀.₉Sr₀.₁O₁.₄₅ on GaN", "family": "amorphous insulators on GaN and silicon carbide", "design": {"channel": "GaN", "host": "Sc", "guest": "Sr", "share": 0.1, "nitrogen": 0}, "what": "one cell of amorphous Sc₀.₉Sr₀.₁O₁.₄₅", "formula": "Sc38Sr4O61", "method": "Quenched from the melt with the learned potential PET-MAD, which also gave the vibrations, and relaxed with its cell in r²SCAN (our DFT code). The gap with vibrations is from one snapshot, so its difference from the gap at rest is noisy. A gap is at Γ. It passes over one filled level for every 20 anions, and up to as many empty ones that are spread over fewer than ten atoms. The optical permittivity is from r²SCAN in VASP.", "check_against_measurements": {"summary": "Barriers for holes were compared with 18 photoemission values from three groups, mostly of simple oxides on GaN. A change of insulator within one group's values was 0.63 eV off, against 1.03 eV for predicting no change, but among the metal oxides alone it was hardly better than predicting no change. Barriers for electrons failed the same check (1.6 eV off, no better than no change), and oxynitrides, the interface's own dipole and the other properties are unchecked.", "properties": {"barrier for holes": {"bar": "missed, with an error in a change of 0.63 eV, where 0.5 was allowed and predicting no change gives 1.03", "least_change_taken_as_resolved": "0.65 eV"}}, "failed": {"barrier for electrons": "an error in a change of 1.63 eV, against a bar of 0.50 and 1.60 for predicting no change"}}, "known_limit": "Against 12 measured cases on GaN and SiC, ten of this method's conduction edges were within about 0.8 eV, as often high as low. MgO's was about 3 eV too low, and that of an oxide of Al and Ti 1.5 eV too high. So a change in the barrier for electrons between insulators was no better than predicting none.", "caveats": ["By our own rule, a cell is partly crystallised if its cations' strongest Bragg peak is over half a perfect crystal's. Glassy ones have 0.15 to 0.4 of it, and some lie between.", "The hybrid's gaps of these glasses can miss those of real films by about 2 eV either way. Silica's is 9.9 eV against a measured 8.9 (Afanas'ev and Stesmans, 2000), and MgO's barriers on GaN are 2.3 eV for holes and 0.1 for electrons, against a measured 1.2 and 2.8 (Supardan and colleagues, 2019)."], "quench_ps": 13.8, "partly_crystallised": false, "gap_ev": {"r2scan": 4.276, "hse06": 5.347, "dielectric_dependent_pbe0": 6.19, "dielectric_dependent_pbe0_with_vibrations": 5.868}, "cations": {"Sc": {"anions_around": 5.553, "median_bond_angstrom": 2.08}, "Sr": {"anions_around": 6.5, "median_bond_angstrom": 2.579}}, "largest_force_left_ev_angstrom": 0.041, "structure_from_learned_potential": {"lattice_angstrom": [[11.261, 0.0, 0.0], [0.0, 11.261, 0.0], [0.0, 0.0, 11.261]], "sites_fractional": [["Sc", 0.0705, 0.9548, 0.6275], ["Sc", 0.3971, 0.5094, 0.3666], ["O", 0.5272, 0.3766, 0.3021], ["Sc", 0.0762, 0.2333, 0.0706], ["O", 0.1228, 0.8354, 0.1102], ["O", 0.0192, 0.1647, 0.6683], ["O", 0.1962, 0.3176, 0.5456], ["Sc", 0.1397, 0.9887, 0.2019], ["O", 0.1766, 0.0558, 0.5102], ["O", 0.1002, 0.4233, 0.039], ["Sc", 0.8864, 0.8813, 0.3703], ["O", 0.4901, 0.7937, 0.1474], ["Sc", 0.8026, 0.929, 0.6763], ["O", 0.7508, 0.8025, 0.7906], ["Sc", 0.8283, 0.012, 0.096], ["Sc", 0.7349, 0.7551, 0.9723], ["Sc", 0.2407, 0.4907, 0.1261], ["Sc", 0.9116, 0.1742, 0.297], ["O", 0.7592, 0.9051, 0.2423], ["O", 0.0951, 0.5559, 0.2214], ["Sc", 0.3955, 0.797, 0.3011], ["O", 0.3078, 0.6406, 0.266], ["Sc", 0.2054, 0.2512, 0.3784], ["O", 0.3327, 0.9213, 0.9727], ["O", 0.7361, 0.6695, 0.1279], ["Sc", 0.9908, 0.4295, 0.2932], ["O", 0.6314, 0.8979, 0.6067], ["O", 0.012, 0.2811, 0.3944], ["O", 0.2752, 0.9265, 0.3034], ["O", 0.2811, 0.3032, 0.7594], ["O", 0.4811, 0.4644, 0.7916], ["Sc", 0.3464, 0.9551, 0.7922], ["O", 0.5433, 0.2561, 0.6665], ["Sc", 0.4342, 0.3072, 0.8573], ["O", 0.9123, 0.9386, 0.5346], ["Sc", 0.626, 0.0311, 0.303], ["Sc", 0.2993, 0.4378, 0.6227], ["Sr", 0.9642, 0.364, 0.5986], ["O", 0.4465, 0.4291, 0.5272], ["O", 0.3224, 0.3582, 0.9949], ["O", 0.5547, 0.8732, 0.3589], ["Sc", 0.3391, 0.0096, 0.462], ["Sc", 0.0737, 0.6472, 0.7487], ["O", 0.761, 0.4418, 0.74], ["O", 0.846, 0.6193, 0.9126], ["O", 0.7571, 0.7429, 0.4192], ["Sc", 0.2533, 0.7697, 0.0173], ["Sr", 0.9531, 0.6768, 0.1222], ["O", 0.3891, 0.8108, 0.4928], ["O", 0.0303, 0.0553, 0.032], ["O", 0.8873, 0.8552, 0.021], ["Sr", 0.4156, 0.2397, 0.1602], ["Sc", 0.953, 0.1242, 0.8285], ["O", 0.3853, 0.0504, 0.6348], ["Sc", 0.1687, 0.395, 0.8757], ["Sc", 0.6054, 0.4308, 0.6555], ["O", 0.9572, 0.9473, 0.7814], ["O", 0.3695, 0.1801, 0.3996], ["O", 0.8389, 0.5136, 0.3191], ["Sc", 0.5906, 0.7589, 0.4985], ["O", 0.7575, 0.1331, 0.2324], ["O", 0.7407, 0.0843, 0.7304], ["Sc", 0.1498, 0.637, 0.3686], ["O", 0.5334, 0.203, 0.9539], ["O", 0.1374, 0.7835, 0.6265], ["O", 0.2752, 0.5792, 0.4937], ["O", 0.5276, 0.9816, 0.8175], ["O", 0.6126, 0.6463, 0.6462], ["Sc", 0.2975, 0.7178, 0.611], ["Sc", 0.7796, 0.6207, 0.746], ["Sc", 0.5699, 0.0777, 0.6406], ["Sc", 0.0352, 0.8971, 0.9416], ["O", 0.1832, 0.018, 0.7667], ["O", 0.8208, 0.1496, 0.9555], ["O", 0.0541, 0.2562, 0.8928], ["O", 0.1205, 0.7452, 0.8933], ["O", 0.2591, 0.5765, 0.7372], ["O", 0.9983, 0.7444, 0.3599], ["O", 0.0425, 0.4757, 0.7793], ["O", 0.9767, 0.0097, 0.2738], ["O", 0.3887, 0.7794, 0.7579], ["Sc", 0.4173, 0.6138, 0.857], ["Sc", 0.8961, 0.6318, 0.4594], ["Sc", 0.5739, 0.8084, 0.7596], ["Sc", 0.5224, 0.2739, 0.4612], ["O", 0.916, 0.6456, 0.6384], ["O", 0.9433, 0.2933, 0.1686], ["O", 0.2754, 0.3932, 0.2811], ["O", 0.5977, 0.1112, 0.4632], ["O", 0.1816, 0.167, 0.2037], ["O", 0.0365, 0.521, 0.4483], ["Sc", 0.6614, 0.0979, 0.8961], ["Sc", 0.4976, 0.9381, 0.0503], ["O", 0.5512, 0.6236, 0.3587], ["O", 0.675, 0.9535, 0.0098], ["Sc", 0.2015, 0.1697, 0.6588], ["Sr", 0.8746, 0.4064, 0.9287], ["Sc", 0.6514, 0.757, 0.2458], ["Sc", 0.6657, 0.4791, 0.3459], ["O", 0.5671, 0.7037, 0.9046], ["O", 0.5016, 0.0496, 0.1821], ["O", 0.3134, 0.6049, 0.0015], ["O", 0.6806, 0.3902, 0.4916]]}, "structure_after_r2scan": {"lattice_angstrom": [[11.265, 0.01, 0.201], [0.01, 11.248, 0.021], [0.201, 0.021, 11.144]], "sites_fractional": [["Sc", 0.0676, 0.9529, 0.6261], ["Sc", 0.3839, 0.5048, 0.3717], ["O", 0.5199, 0.3773, 0.3011], ["Sc", 0.1107, 0.2352, 0.0554], ["O", 0.1382, 0.8275, 0.0921], ["O", 0.0248, 0.1581, 0.6762], ["O", 0.1843, 0.3046, 0.5471], ["Sc", 0.1592, 0.9699, 0.1957], ["O", 0.1839, 0.0481, 0.5155], ["O", 0.0907, 0.5159, 0.0024], ["Sc", 0.887, 0.8789, 0.3661], ["O", 0.4973, 0.7983, 0.1471], ["Sc", 0.8035, 0.935, 0.6744], ["O", 0.748, 0.8104, 0.7871], ["Sc", 0.8323, 0.0106, 0.0919], ["Sc", 0.7517, 0.7691, 0.9683], ["Sc", 0.2272, 0.5006, 0.1286], ["Sc", 0.9549, 0.1627, 0.2677], ["O", 0.7588, 0.9057, 0.239], ["O", 0.086, 0.5478, 0.2329], ["Sc", 0.3983, 0.7828, 0.302], ["O", 0.2974, 0.6345, 0.2726], ["Sc", 0.2026, 0.2431, 0.3803], ["O", 0.3301, 0.9373, 0.9887], ["O", 0.7481, 0.6732, 0.1201], ["Sc", 0.98, 0.4237, 0.3017], ["O", 0.6283, 0.8964, 0.6082], ["O", 0.0062, 0.2681, 0.3933], ["O", 0.2822, 0.9169, 0.3089], ["O", 0.2777, 0.3032, 0.7636], ["O", 0.5137, 0.4382, 0.8284], ["Sc", 0.3477, 0.963, 0.806], ["O", 0.5388, 0.255, 0.6692], ["Sc", 0.4429, 0.2824, 0.8241], ["O", 0.9149, 0.9403, 0.5296], ["Sc", 0.6362, 0.0357, 0.3044], ["Sc", 0.2658, 0.4418, 0.6214], ["Sr", 0.9603, 0.3523, 0.6034], ["O", 0.424, 0.4198, 0.5325], ["O", 0.2569, 0.3418, 0.0265], ["O", 0.5485, 0.879, 0.361], ["Sc", 0.347, 0.0025, 0.4635], ["Sc", 0.0248, 0.6576, 0.753], ["O", 0.7606, 0.443, 0.7358], ["O", 0.8757, 0.6316, 0.886], ["O", 0.7454, 0.74, 0.412], ["Sc", 0.2642, 0.7629, 0.9812], ["Sr", 0.9736, 0.6776, 0.1078], ["O", 0.3899, 0.8047, 0.5132], ["O", 0.0405, 0.0692, 0.0104], ["O", 0.902, 0.8618, 0.0144], ["Sr", 0.4143, 0.2458, 0.1602], ["Sc", 0.9654, 0.1328, 0.844], ["O", 0.3842, 0.0563, 0.6438], ["Sc", 0.1709, 0.4285, 0.8716], ["Sc", 0.6035, 0.4323, 0.6584], ["O", 0.9523, 0.9506, 0.78], ["O", 0.3688, 0.1741, 0.3964], ["O", 0.8267, 0.5077, 0.3179], ["Sc", 0.5784, 0.7613, 0.5001], ["O", 0.7874, 0.1297, 0.2359], ["O", 0.7303, 0.0881, 0.7254], ["Sc", 0.1372, 0.6315, 0.3817], ["O", 0.5146, 0.187, 0.9513], ["O", 0.126, 0.7776, 0.628], ["O", 0.2613, 0.5834, 0.5049], ["O", 0.5283, 0.9787, 0.8249], ["O", 0.5936, 0.6408, 0.6518], ["Sc", 0.2898, 0.713, 0.6368], ["Sc", 0.7571, 0.6211, 0.7523], ["Sc", 0.571, 0.0736, 0.638], ["Sc", 0.0542, 0.9055, 0.9254], ["O", 0.1777, 0.0121, 0.7829], ["O", 0.8175, 0.1512, 0.9564], ["O", 0.0427, 0.2911, 0.8939], ["O", 0.1285, 0.7511, 0.8709], ["O", 0.3079, 0.5614, 0.7503], ["O", 0.9908, 0.7374, 0.3629], ["O", 0.0829, 0.4922, 0.7271], ["O", 0.9902, 0.9841, 0.258], ["O", 0.3812, 0.783, 0.7932], ["Sc", 0.4438, 0.5933, 0.8637], ["Sc", 0.8786, 0.6271, 0.4571], ["Sc", 0.5705, 0.8098, 0.7659], ["Sc", 0.5115, 0.2754, 0.4618], ["O", 0.8874, 0.6568, 0.6338], ["O", 0.9763, 0.3083, 0.1525], ["O", 0.2681, 0.3897, 0.2875], ["O", 0.596, 0.1147, 0.4639], ["O", 0.1649, 0.1533, 0.2136], ["O", 0.019, 0.5136, 0.4571], ["Sc", 0.662, 0.0974, 0.8955], ["Sc", 0.4978, 0.9492, 0.0559], ["O", 0.5363, 0.6285, 0.3557], ["O", 0.6795, 0.95, 0.0079], ["Sc", 0.2046, 0.1653, 0.6628], ["Sr", 0.8765, 0.4145, 0.9584], ["Sc", 0.6547, 0.7591, 0.242], ["Sc", 0.6532, 0.4839, 0.3438], ["O", 0.5971, 0.6852, 0.8958], ["O", 0.5165, 0.0628, 0.1849], ["O", 0.3329, 0.6003, 0.0084], ["O", 0.6636, 0.395, 0.4907]]}, "run_times": ["r²SCAN and HSE06 on the channel's crystal in our DFT code (4 atoms): 11 s on 16 vCPUs (Intel Xeon).", "melt, quench and vibrations of the glass with PET-MAD, 6 runs (103 atoms): 1,212 to 1,484 s each on 4 vCPUs (Intel Xeon).", "r²SCAN relaxation of the glass in our DFT code, 6 runs (103 atoms): 167 to 566 s each on 16 vCPUs (AMD EPYC, Intel Xeon).", "levels of the glass in our DFT code, once with HSE06 and twice with dielectric-dependent PBE0, 6 runs (103 atoms): 235 to 528 s each on 16 vCPUs (AMD EPYC, Intel Xeon).", "melt and quench of the insulator on the channel with PET-MAD, 10 runs (292 atoms): 839 to 3,001 s each on 16 vCPUs (AMD EPYC, Intel Xeon).", "r²SCAN relaxation of the stack in our DFT code, 10 runs (382 atoms): 381 to 1,283 s each on 16 vCPUs (AMD EPYC, Intel Xeon)."]}